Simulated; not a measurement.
{"formula": "PbCu2O2", "space_group": "C2/c", "property": "refractive index and optical absorption", "method": {"name": "r²SCAN by independent particles, moved to HSE06's gap, without excitons, local fields, phonons or spin–orbit coupling", "program": "dft", "known_error": "In our tests on 54 crystals with direct gaps over 1.2 eV, it missed the refractive index measured below the gap by 3% on average, while Abbe numbers were about a quarter too high, and absorption near the edge was often only half the measured."}, "notes": ["If p, d or f levels of Pb form a band edge, spin–orbit coupling mixes them, which can brighten a weak or forbidden transition, though not one that parity forbids, and can shrink the spread between polarisations.", "The onsets share the error of HSE06's gap. In our tests on 80 compounds of Cu or Ag, HSE06 missed the measured gap by 0.35 eV on average, and was usually too narrow.", "Coordinates of k are in the reciprocal axes of the conventional cell.", "The remaining notes are on the crystal's structure and ground state.", "r²SCAN binds monovalent Cu in oxides too weakly against divalent Cu and the metal, by about 0.1 eV for each Cu atom in our test against measurement. So it makes Cu₂O unstable against CuO and Cu, though the real one is stable.", "r²SCAN puts Cu's and Ag's filled d levels too high, so such a compound's gap is typically 0.8 to 1.5 eV too narrow, and can close.", "With spin–orbit coupling a gap in r²SCAN is usually too narrow, so it needn't be nearer the real one than the gap without."], "caution": "Some of these results are doubtful; see the notes after them.", "structure": {"cell": {"a": 8.125, "b": 8.349, "c": 6.013, "beta": 132.51}, "sites": [["Pb", "4e", 0, 0.3769, 0.25], ["Cu", "4a", 0, 0, 0], ["Cu", "4c", 0.25, 0.25, 0], ["O", "8f", 0.1709, 0.1803, 0.2074]], "relaxed_in": "r²SCAN", "starting_structure": "a measured one from the Crystallography Open Database"}, "values": {"refractive_index_at_long_wavelengths": 2.67, "electronic_permittivity": 7.12, "refractive_index_at_589_nm": 2.99, "refractive_index_at_589_nm_by_polarisation": {"at 29° from c": 2.88, "at 13° from a": 3.0, "along b": 3.08}, "birefringence_at_long_wavelengths": 0.118, "birefringence_at_589_nm": 0.194, "abbe_number": null, "onset_of_direct_absorption_at_1_per_μm_eV": 2.4, "onset_above_band_gap_eV": 0.81, "onset_of_direct_absorption_at_10_per_μm_eV": 2.79, "direct_absorption_at_589_nm_per_μm": 0.35, "efficiency_of_an_ideal_solar_cell_0.5_μm_thick_by_direct_absorption_percent": 11.9}, "ground_state": {"method": "r²SCAN", "program": "dft", "energy_above_hull_meV_per_atom": 15, "magnetic_order": "none"}, "notes_on_the_results": {"notes": ["Every transition is moved up by 0.73 eV, which makes the least direct gap 1.72 eV, as in HSE06. The band gap in HSE06 is 1.59 eV, and without phonons nothing is absorbed between the two.", "The transition across r²SCAN's least direct gap, at the zone-boundary point k = (0, 1, 0), is forbidden or nearly so: its Kane energy 2|p|²/m is under 0.01 eV. The first transition at that point whose mean Kane energy is 1 eV or more lies 2.23 eV higher.", "Direct absorption that is under 1 per μm, but can still matter in a thick piece, begins at the least direct gap of 1.72 eV.", "Some polarisation reaches 1 per μm at 2.22 eV, and at 2.53 eV all of them do, a spread of 0.30 eV. The first polarisation lies at 23° from c and the last at 66° from a, 90° apart.", "Up to 9 eV, the mean ε₂, smoothed, has a peak of 11 at 4.3 eV.", "Light of 589 nm lies above the direct gap, so the index there is the real part of a complex one, which we haven't tested and which can change fast with the wavelength. The mean index rises by 0.3889 from 656 to 486 nm, for an Abbe number of 5.1, which doesn't count, since the crystal absorbs at or near those wavelengths.", "Sunlight (AM1.5G) offers 25.9 mA/cm² above the band gap of 1.59 eV, of which a film 500 nm thick on a mirror, with no reflection at its front, absorbs 10.2 by direct transitions. With only the radiative loss of a perfect absorber with that gap, a film's efficiency would be 11.9%.", "Spin–orbit coupling, which is left out, narrows the least direct gap by 0.10 eV, and may move the onsets by as much."]}, "run_times": {"this_property": ["HSE06 single point with band energies (10 atoms, 5×5×5 k-mesh, bands at 7 k-points): 32 s on 16 vCPUs (AMD EPYC).", "r²SCAN single point with independent-particle optics, 2 runs (10 atoms, 200 k-points): 24 s (1 k-point for the optics, 14 empty bands) and 7.2 min (32 empty bands) on 4 vCPUs (AMD EPYC).", "Together these used 39 vCPU-minutes."]}}